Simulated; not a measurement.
{"formula": "Ag6IrF12", "space_group": "R-3", "property": "Bader charges", "method": {"name": "r²SCAN, with Bader's analysis of the density", "program": "our DFT code", "known_error": "In our tests on over 100 crystals, our DFT code's and VASP's mean charges of an element differed by 0.01 e in the median, and by about 0.3 e at most, in perchlorates, where our DFT code's match a calculation with all the electrons."}, "notes": ["Sites are numbered by element in the order of the structure's list, and are given only where an element's atoms differ by 0.05 e or more.", "A Bader charge is not an oxidation state: in a salt it's usually smaller, and in an alloy it also counts how the atoms share the space.", "Our own script averages the atoms' charges, and gives any maximum of the density on a bond between two like atoms of a non-metal or metalloid to those atoms.", "Electrons between the atoms, as in an electride, count as an atom's unless the density has a maximum there.", "The values leave out spin–orbit coupling.", "The remaining notes are on the crystal's structure and ground state.", "Without a U, r²SCAN can turn an insulating oxide or halide with moments into a metal.", "The magnetic orders were compared without spin–orbit coupling, which is strong on Ir, and can change which is lowest.", "r²SCAN can give a metal moments that are too large, or that the real one lacks, and can choose the wrong order."], "caution": "The crystal's structure or ground state is in some doubt; see the notes after the results.", "values": {"mean_charges_e": {"Ag": 0.98, "Ir": 2.13, "F": -0.67}, "charges_of_unlike_sites_e": {"F1": -0.7, "F2": -0.63}, "mean_basin_volumes_Å3": {"Ag": 18.2, "Ir": 12.4, "F": 13.4}}, "structure": {"cell": {"a": 10.037, "c": 9.741}, "sites": [["Ag", "18f", 0.0386, 0.2497, 0.6487], ["Ir", "3a", 0, 0, 0], ["F", "18f", 0.0197, 0.2273, 0.395], ["F", "18f", 0.0559, 0.1841, 0.8932]], "relaxed_in": "r²SCAN", "starting_structure": "a calculated one from the Open Quantum Materials Database"}, "ground_state": {"method": "r²SCAN", "program": "our DFT code", "energy_above_hull_meV_per_atom": 0, "magnetic_order": "ferromagnetic", "kind_of_order_is_decided_in_this_method": false}, "notes_on_the_results": {"notes": ["The remaining notes are on the crystal's structure and ground state.", "The magnetic order is undecided, since the lowest states are too close to rank with confidence.", "The Ir ions lie on a symmetry axis and, by a rough count from the net moment, may have their d level partly filled, and no run started from a Jahn–Teller distortion that alternates from ion to ion. So r²SCAN could have missed a gap that needs such a distortion, or an order of the orbitals or charges.", "Spin–orbit coupling takes the ground state's largest spin moment from 0.50 to 0.25 μB."]}, "run_times": {"this_property": ["Our DFT code, r²SCAN single point with Bader charges (19 atoms, 324 k-points, spin-polarised): 51 s on 16 vCPUs (AMD EPYC)."]}}